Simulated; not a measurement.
{"title": "A matched pair for the selective deposition of Ru: Ru(EtCp)₂, with aniline as the inhibitor, on Ru(0001) and on Si₃N₄", "precursor": "Ru(EtCp)₂ [bis(ethylcyclopentadienyl)ruthenium]", "inhibitor": "aniline", "co-reactant": "H₂ [hydrogen]", "series": ["Selective deposition: each precursor, after aniline, on two surfaces. The first is bare Ru(0001), and the second is amorphous Si₃N₄ with 4.3 NH₂ and 4.3 NH per nm²", "Selective deposition: Ru(EtCp)₂ [bis(ethylcyclopentadienyl)ruthenium], after each inhibitor, on two surfaces. The first is bare Ru(0001), and the second is amorphous Si₃N₄ with 4.3 NH₂ and 4.3 NH per nm²", "Selective deposition: Ru(EtCp)₂ [bis(ethylcyclopentadienyl)ruthenium], after aniline, on two surfaces. The first is bare Ru(0001), and the second is each member in turn"], "method": "Plane-wave PAW DFT, on periodic slabs. Learned potentials quenched any glass and proposed the poses and paths, and r²SCAN+rVV10 refined the lowest, so it gives the structures, bond lengths and charges. The other functionals' energies are single points on those structures, with hybrids only where the slab has a gap. A lower pose or path may exist, and only a few sorts of first reaction were searched. On a layer those were up to three sorts at what is left of the surface, and one attack on the inhibitor.", "known_errors": "Such calculations failed our test of whether they predict a measured selectivity. A kinetic rule, which we fixed beforehand, turned their energies into a call of growth on one surface, on the other, or with no selectivity. It was right for 22 of 50 published cases (44%), where always saying “no selectivity” is right for 25. Of the 25 selective cases it got 6 and had 3 backwards, and it called 9 of the other 25 selective. Where all the functionals agreed it was right for 19 of 38. On 24 further cases it got 11, as does that same guess. This tests the slabs, the energies and that rule together, and says nothing of any one energy's accuracy. The simpler comparisons of rates that are given here weren't tested themselves, and neither they nor the methods' agreement should be read as a forecast of whether or where a film grows. Each surface is one small, ideal patch, which is taken to stay as it is. A rate is that of the most reactive site that was found, however scarce, so a face with few such sites can seem as reactive as one with many. Steps, grain boundaries, dirt, later reactions, the precursor's decomposition in the gas and the growth of nuclei are left out, so a ratio of first steps' rates isn't a film's selectivity. This method's transition states missed our check against measurements: r²SCAN+rVV10 put 18 of 19, mostly of small molecules on silicon and metals, lower against the gas than experiments do, and was off by 0.38 eV on average (76% of their mean size, or 3.7 decades in a rate at 250 °C), and rev-vdW-DF2 by 0.30 eV (59%). A second check judged r²SCAN+rVV10's mean errors by pass marks that we fixed beforehand. Its measurements are mostly of small molecules, and its desorptions mostly of weakly bound ones, near 200 K. The 55 free-energy barriers to desorption from metals were 22% off, mostly too high, which passes, but is no better than guessing one value for all (rev-vdW-DF2 was 30% off, mostly too low, and misses). Without Au and Ag r²SCAN+rVV10's error is 32%, which would miss. The 31 on bare oxides and graphite were 18% off, which passes (rev-vdW-DF2 was 29% off, and misses). The 20 prefactors of desorption were 1.5 decades off, mostly too high, which only just passes, but is no better than guessing one value for all. The 16 free-energy barriers to a first reaction on metals were 26% off, mostly too low, which misses (rev-vdW-DF2 was 26% off, mostly too low, and misses). The 14 free-energy barriers to a layer's decomposition on metals were 51% off, mostly too high, which misses, and is no better than guessing one value for all (rev-vdW-DF2 was 50% off, and misses). The worst was four times too high, in a perfect layer that left its fragments no free site, and 3 more layers gave no value. The 10 chances that a precursor reacts at a collision were 4.2 decades off, too high in 8, which misses, and is no better than guessing one value for all (rev-vdW-DF2 was 4.0 decades off, too high in 8, and misses). About half of those references are our estimates from the dose that saturates a face, whereas the calculation is for its best site. The 12 chances that H₂ or CH₄ reacts at a collision with a metal were 1.6 decades off, too high in 12, which passes (rev-vdW-DF2 was 1.0 decades off, too high in 10, and passes). The 43 full layers' densities were 27% off, which misses. On metals the outcome was right for 42 of 43 molecules that react on heating, and 18 of 27 that leave whole, which misses. Another 5 of its slowest cases hadn't ended. No rate was checked for a precursor of Mo, Ru or Hf, on a native oxide, or for any precursor on a layer. The Si₃N₄ slab isn't in its lowest form. The values here count from the slab as it was prepared, unless they say otherwise.", "definitions": "Energies are electronic ones, in eV, with no zero-point term. A binding energy, a top and a reaction energy count from the surface and the molecule apart, and are negative where they lie lower. A reaction's top is its highest saddle, or what stands in for one, and its products may lie higher still. Its barrier is that top above the whole molecule's bound state, as it's given. No barrier was searched between that state and the gas or a path's start, so the desorption barrier is taken as the binding's size. A reaction's values are those of the site where its path was followed, and its product may lie lower at another. A table of the fastest reaction's rates takes each method's own fastest at each temperature. But on a layer each reaction's way in from the gas was followed too, and gives the top where it's the harder step. A layer's loss counts from the intact layer, with any co-reactant apart. It's that of one of the better-held molecules, so a weaker one may go sooner, and the last ones later. A method that has no value for it is given r²SCAN+rVV10's in the fates. Those and the uptakes are a freshly dosed layer's, before any co-reactant. A star marks what is bound to the surface, and ·H a molecule or ligand that has taken up a hydrogen.", "rates": {"about": "Rates are by transition-state theory, from each named method's energies on r²SCAN+rVV10's structures, with a value for each temperature. The spread is the range of the methods' logarithms. rev-vdW-DF2 and optB88-vdW are close kin, so their agreement shows little. Gases are ideal, with their translation, rigid rotation, symmetry number and spin. Calculated vibrations are r²SCAN+rVV10's harmonic ones, of the whole molecule and of the surface's light atoms that it engages. A small imaginary one counts as real, and any under 50 cm⁻¹ is raised to that. Estimated vibrations come from a rule of ours, which turns a gas's rigid motions into soft vibrations and is fitted to calculated ones, so their prefactors are only typical ones. On 919 calculated states, most of them outside that fit, it misses the free energy's thermal part by 12% on average (about 13-fold in a rate at 280 °C), and by far more with bulky ligands, so it's shifted to match a like calculated state where there is one. For a bulky precursor that is bonded or reacting on an insulator's layer, that shift instead comes from fits of ours to how tightly its structure is held, made on about 4,000 calculated states. With each face left out in turn, they miss those states' thermal part by 5% on average (about threefold in a rate at 250 °C). They're less sure in the most crowded states, and at a top that is no saddle. On a conductor's layer the same fits are used, and are less sure, since they were made on insulators. They're corrected there by half of their mean miss on the clean face, for that precursor or else for others. Every site is taken to cover 0.2 nm², to match the calculated one, to ignore its neighbours and to trap each molecule that strikes it while it's empty. Desorption follows from that by detailed balance. “At once” marks a constant over kT/h, about 10¹³ s⁻¹, where this theory fails and no spread is given. A reaction's rate is how fast an unreacted site is converted for good, if that were its only reaction. A product can fall back until its by-product leaves, or until a further step uses it up, which is assumed to take a second. Only the time that a site spends unreacted is counted, so a rate can exceed that step's. A layer's group that leaves as a molecule counts as lost only once it's in the gas. An H atom that splits off an arriving molecule on a metal is assumed not to return. The rate includes the wait for a molecule, so it can't exceed the collisions, and methods that all reach that limit may still differ on the barrier. Tunnelling, other conformers and a weakly bound molecule's free gliding are left out, so the spread isn't the whole error. These are single steps on an ideal face, and not rates of growth.", "celsius": [150, 250, 350], "pressures_Pa": {"precursor": 10, "inhibitor": 100, "co-reactant": 100}}, "surfaces": {"Ru(0001)": {"is": "bare Ru(0001)", "work_function_eV": {"r²SCAN+rVV10": 5.15}}, "Si₃N₄": {"is": "amorphous Si₃N₄ with 4.3 NH₂ and 4.3 NH per nm²", "note": "This is one patch of 1.2 nm² of one glass, whose sites differ from each other and from other patches'. Its top has tetrahedra that share an edge, which may be unusually reactive.", "slab's_band_edges_from_the_vacuum_eV": {"r²SCAN+rVV10": {"highest_filled": -4.53, "lowest_empty": -0.76}, "HSE06-D3(BJ)": {"highest_filled": -5.15, "lowest_empty": -0.75}}}}, "precursor_on_the_clean_surfaces": {"Ru(0001)": {"cell": "1.01 nm², 64 atoms before the gas, 3×3 k-points and 510 eV", "doubts": ["Some of these results are doubtful; see the notes after them."], "whole_molecule": {"held_by": "3 bonds between its Ru and the face's Ru and 5 bonds between its C and the face's Ru", "shortest_distances_Å": {"its Ru to the face's Ru": 2.56, "its C to the face's Ru": 2.14}, "its_most_stretched_bond": "Ru–C, by 114%", "bader_charge_of_the_bound_molecule_e": -0.38, "binding_energy_eV": {"r²SCAN+rVV10": -3.15, "rev-vdW-DF2": -2.7, "optB88-vdW": -2.62, "spread": "0.53 eV (17%)"}, "vibrations": "calculated", "desorption": {"log10_prefactor_per_second_at_250_C": 18.1, "log10_rate_constant_per_second": {"r²SCAN+rVV10": [-20.3, -13.0, -8.0], "rev-vdW-DF2": [-15.0, -8.6, -4.3], "optB88-vdW": [-14.0, -7.9, -3.7], "spread": [6.3, 5.1, 4.3]}}}, "fastest_reaction_by_r²SCAN+rVV10_at_250_C": {"equation": "Ru(EtCp)₂ → C₁₄H₁₇Ru* + H*, by C–H scission", "doubts": ["Its top is the highest structure on the lowest way through all that DFT's search calculated, and may be no true saddle.", "Some of these results are doubtful; see the notes after them."], "sort": "scission of one of its C–H bonds", "lengths_at_its_top_Å": {"C–H, parting": 1.44}, "bader_charge_of_the_gas's_atoms_at_its_end_e": -0.59, "barrier_eV": {"r²SCAN+rVV10": 0.21, "rev-vdW-DF2": 0.18, "optB88-vdW": 0.22, "spread": "0.04 eV (19%)"}, "reaction_energy_eV": {"r²SCAN+rVV10": -3.94, "rev-vdW-DF2": -3.44, "optB88-vdW": -3.31, "spread": "0.63 eV (16%)"}, "vibrations": "calculated", "log10_prefactor_per_second_at_250_C": 13.0, "notes_on_the_results": {"doubts": ["An approximate top stands in for its transition state, so its rate is rough.", "On its path the molecule comes near its periodic image, so the values include that contact."]}}, "log10_rate_of_the_fastest_reaction_per_site_per_second": {"r²SCAN+rVV10": [4.2, 4.1, 4.1], "rev-vdW-DF2": [4.2, 4.1, 4.1], "optB88-vdW": [4.2, 4.1, 4.1], "spread": [0.0, 0.0, 0.0]}, "other_reactions": [{"equation": "Ru(EtCp)₂ → Ru(EtCp)* + EtCp*", "no_result": "DFT followed it, but its top, its product or its rate was unsound, so its values are left out. As calculated it wasn't clearly faster than those that are given, though it might be."}], "notes_on_the_results": {"doubts": ["The bound molecule comes within 2.3 Å of its periodic image, so its energy includes that contact.", "The bound molecule has a bond far longer than in the gas (Ru–C, by 114%), so it's only loosely called whole. Its binding, and the barriers that count from it, are those of a molecule that has already opened or partly come apart."]}}, "Si₃N₄": {"cell": "1.16 nm², 105 atoms before the gas, 1×1 k-points and 510 eV", "doubts": ["Some of these results are doubtful; see the notes after them."], "whole_molecule": {"held_by": "no bond or hydrogen bond, going by distances", "shortest_distances_Å": {"its H to the face's Si": 2.65}, "bader_charge_of_the_bound_molecule_e": -0.01, "binding_energy_eV": {"r²SCAN+rVV10": -0.91, "rev-vdW-DF2": -0.8, "optB88-vdW": -1.08, "HSE06-D3(BJ)": -1.05, "ωB97M-V": -1.04, "spread": "0.28 eV (31%)"}, "vibrations": "calculated", "desorption": {"log10_prefactor_per_second_at_250_C": 17.6, "log10_rate_constant_per_second": {"r²SCAN+rVV10": [8.0, 9.8, 11.0], "rev-vdW-DF2": [9.3, 10.9, 12.0], "optB88-vdW": [6.0, 8.2, 9.7], "HSE06-D3(BJ)": [6.3, 8.5, 9.9], "ωB97M-V": [6.5, 8.6, 10.0], "spread": [3.3, 2.7, 2.3]}}}, "fastest_reaction_by_r²SCAN+rVV10_at_250_C": {"equation": "N–H* + Ru(EtCp)₂ → N–Ru(EtCp)* + EtCpH", "doubts": ["Some of these results are doubtful; see the notes after them."], "sort": "exchange of its EtCp with the face's N–H", "lengths_at_its_top_Å": {"N–H, parting": 1.43, "H–C, forming": 1.29, "Ru–N, forming": 2.11}, "barrier_eV": {"r²SCAN+rVV10": 2.53, "rev-vdW-DF2": 2.42, "optB88-vdW": 2.37, "HSE06-D3(BJ)": 2.73, "ωB97M-V": 3.03, "spread": "0.66 eV (26%)"}, "reaction_energy_with_the_by_product_in_the_gas_eV": {"r²SCAN+rVV10": 1.74, "rev-vdW-DF2": 1.67, "optB88-vdW": 1.47, "HSE06-D3(BJ)": 1.69, "ωB97M-V": 1.82, "spread": "0.35 eV (20%)"}, "desorption_barrier_of_the_by_product_eV": {"r²SCAN+rVV10": 0.66, "rev-vdW-DF2": 0.56, "optB88-vdW": 0.74, "HSE06-D3(BJ)": 0.54, "ωB97M-V": 0.48, "spread": "0.26 eV (39%)"}, "vibrations": "calculated", "log10_prefactor_per_second_at_250_C": 12.3, "notes_on_the_results": {"doubts": ["A stretch of its way has no located saddle, and a higher one may lie there.", "A path with a saddle 0.18 eV lower was passed over, for its poorer product or its other stages."]}}, "log10_rate_of_the_fastest_reaction_per_site_per_second": {"r²SCAN+rVV10": [-20.0, -16.4, -14.0], "rev-vdW-DF2": [-20.1, -16.5, -14.1], "optB88-vdW": [-16.2, -13.4, -11.4], "HSE06-D3(BJ)": [-20.8, -17.1, -14.5], "ωB97M-V": [-24.4, -20.1, -17.0], "spread": [8.2, 6.7, 5.6]}, "notes_on_the_results": {"doubts": ["The bound molecule comes within 2.7 Å of its periodic image, so its energy includes that contact."]}}}, "inhibitor_on_the_clean_surfaces": {"Ru(0001)": {"cell": "1.01 nm², 64 atoms before the gas, 3×3 k-points and 510 eV", "whole_molecule": {"held_by": "3 bonds between its C and the face's Ru and 1 bond between its N and the face's Ru", "shortest_distances_Å": {"its C to the face's Ru": 2.15, "its N to the face's Ru": 2.21}, "its_most_stretched_bond": "C–C, by 4%", "bader_charge_of_the_bound_molecule_e": -0.29, "binding_energy_eV": {"r²SCAN+rVV10": -3.48, "rev-vdW-DF2": -3.03, "optB88-vdW": -2.75, "spread": "0.73 eV (21%)"}, "vibrations": "calculated", "desorption": {"log10_prefactor_per_second_at_250_C": 19.0, "log10_rate_constant_per_second": {"r²SCAN+rVV10": [-22.2, -14.3, -8.9], "rev-vdW-DF2": [-16.8, -10.0, -5.3], "optB88-vdW": [-13.5, -7.2, -3.0], "spread": [8.7, 7.1, 5.9]}}}, "fastest_reaction_by_r²SCAN+rVV10_at_250_C": {"equation": "aniline → NHPh* + H*, by N–H scission", "doubts": ["Some of these results are doubtful; see the notes after them."], "sort": "scission of its N–H bond", "lengths_at_its_top_Å": {"N–H, parting": 1.45}, "bader_charge_of_the_gas's_atoms_at_its_end_e": -1.01, "barrier_eV": {"r²SCAN+rVV10": 0.95, "rev-vdW-DF2": 0.91, "optB88-vdW": 0.94, "spread": "0.04 eV (4%)"}, "top_eV": {"r²SCAN+rVV10": -2.53, "rev-vdW-DF2": -2.12, "optB88-vdW": -1.8, "spread": "0.73 eV (29%)"}, "vibrations": "calculated and estimated", "log10_prefactor_per_second_at_250_C": 13.3, "notes_on_the_results": {"doubts": ["By r²SCAN+rVV10 at 250 °C its H could return within a second, so its rate holds only if that H is carried off.", "Its reaction energy is that of a lower form of the product, to which no way was calculated."]}}, "log10_rate_of_the_fastest_reaction_per_site_per_second": {"r²SCAN+rVV10": [4.1, 5.3, 5.3], "rev-vdW-DF2": [4.6, 5.3, 5.3], "optB88-vdW": [4.2, 5.3, 5.3], "spread": [0.5, 0.0, 0.0]}, "other_reactions": [{"equation": "aniline → C₆H₆N* + H*, by C–H scission", "r²SCAN+rVV10": {"top_eV": -2.55}}]}, "Si₃N₄": {"cell": "1.16 nm², 105 atoms before the gas, 1×1 k-points and 510 eV", "whole_molecule": {"held_by": "1 hydrogen bond between its H and the face's N", "shortest_distances_Å": {"its H to the face's N": 2.11}, "bader_charge_of_the_bound_molecule_e": -0.02, "binding_energy_eV": {"r²SCAN+rVV10": -0.89, "rev-vdW-DF2": -0.82, "optB88-vdW": -0.97, "HSE06-D3(BJ)": -0.98, "ωB97M-V": -0.91, "spread": "0.16 eV (18%)"}, "vibrations": "calculated", "desorption": {"log10_prefactor_per_second_at_250_C": 17.1, "log10_rate_constant_per_second": {"r²SCAN+rVV10": [7.8, 9.6, 10.8], "rev-vdW-DF2": [8.7, 10.3, 11.4], "optB88-vdW": [6.8, 8.8, 10.1], "HSE06-D3(BJ)": [6.8, 8.8, 10.1], "ωB97M-V": [7.6, 9.4, 10.7], "spread": [1.9, 1.5, 1.3]}}}, "fastest_reaction_by_r²SCAN+rVV10_at_250_C": {"equation": "aniline → NHPh* + H*, by N–H scission, opening one of the face's Si–N bonds", "sort": "scission of its N–H bond", "lengths_at_its_top_Å": {"N–H, parting": 1.36, "N–Si, parting": 1.89, "H–N, forming": 1.26, "N–Si, forming": 2.05}, "bader_charge_of_the_gas's_atoms_at_its_end_e": -0.46, "barrier_eV": {"r²SCAN+rVV10": 1.58, "rev-vdW-DF2": 1.53, "optB88-vdW": 1.59, "HSE06-D3(BJ)": 1.59, "ωB97M-V": 1.71, "spread": "0.18 eV (11%)"}, "top_eV": {"r²SCAN+rVV10": 0.69, "rev-vdW-DF2": 0.71, "optB88-vdW": 0.62, "HSE06-D3(BJ)": 0.61, "ωB97M-V": 0.8, "spread": "0.19 eV (28%)"}, "vibrations": "calculated", "log10_prefactor_per_second_at_250_C": 11.9}, "log10_rate_of_the_fastest_reaction_per_site_per_second": {"r²SCAN+rVV10": [-8.0, -6.9, -7.6], "rev-vdW-DF2": [-8.3, -7.6, -8.0], "optB88-vdW": [-7.1, -6.1, -6.9], "HSE06-D3(BJ)": [-7.1, -6.0, -6.8], "ωB97M-V": [-9.3, -7.6, -7.5], "spread": [2.2, 1.6, 1.2]}, "other_reactions": [{"equation": "NH₂* + aniline → NHPh* + NH₃", "r²SCAN+rVV10": {"top_eV": 0.96, "reaction_energy_with_the_by_product_in_the_gas_eV": -0.27}}]}}, "inhibitor_layers": {"Ru(0001)": {"form": "a layer of C₆H₆N from aniline, held by N–Ru and C–Ru bonds (aniline → C₆H₆N* + ½ H₂)", "molecules_in_the_cell": 3, "molecules_per_nm2": 1.9, "height_Å": 2.6, "bonds_to_the_face": {"N–Ru": {"for_each_molecule": 1.0, "mean_Å": 2.14}, "C–Ru": {"for_each_molecule": 4.7, "mean_Å": 2.28}}, "share_of_the_face_hidden_from_above": 0.74, "widest_opening_from_above_Å": 3.6, "widest_opening_with_one_missing_Å": 6.8, "energy_of_adding_the_first_eV": {"r²SCAN+rVV10": -2.85, "rev-vdW-DF2": -2.47, "optB88-vdW": -2.26, "spread": "0.59 eV (21%)"}, "loss_by_H₂": {"equation": "C₆H₆N* + H₂ → aniline + H*", "doubts": ["Some of these results are doubtful; see the notes after them."], "top_eV": {"rev-vdW-DF2": -0.07, "optB88-vdW": 0.04}, "note": "In r²SCAN+rVV10 its top is crossed far faster than this, and the rate is set by the escape of what leaves.", "reaction_energy_with_the_by_product_adsorbed_eV": {"rev-vdW-DF2": -0.86, "optB88-vdW": -0.77}, "reaction_energy_with_the_by_product_in_the_gas_eV": {"r²SCAN+rVV10": 1.84, "rev-vdW-DF2": 1.58, "optB88-vdW": 1.45, "spread": "0.39 eV (21%)"}, "vibrations": "calculated", "log10_rate_per_molecule_per_second": {"r²SCAN+rVV10": [-14.5, -9.3, -6.3], "rev-vdW-DF2": [-10.7, -6.8, -4.2], "optB88-vdW": [-9.2, -5.6, -3.2], "spread": [5.3, 3.7, 3.1]}, "notes_on_the_results": {"doubts": ["The layer is crowded, in that its weakest molecule gains 0.5 eV less than a lone one in r²SCAN+rVV10. Any one molecule's loss can relieve that, so a fast loss may only thin the layer."]}}}, "Si₃N₄": {"no_layer": "No layer was built, since by r²SCAN+rVV10 the whole molecule leaves within a second even at 100 °C, and no reaction that was found would leave a lasting product within an hour at 1 kPa and up to 400 °C."}}, "precursor_on_a_full_layer": {"Ru(0001)": {"cell": "1.57 nm², with 139 atoms in the slab and its layer, 2×2 k-points and a cutoff of 510 eV", "not_searched": ["No further reaction was searched, since in the learned potential the precursor reacts freely with the face itself."], "whole_molecule": {"held_by": "no bond or hydrogen bond, going by distances", "shortest_distances_Å": {"its H to the face's Ru": 2.76}, "height_of_its_Ru_above_the_undisturbed_layer's_highest_heavy_atom_Å": 3.2, "bader_charge_of_the_bound_molecule_e": -0.05, "binding_energy_eV": {"r²SCAN+rVV10": -1.04, "rev-vdW-DF2": -0.87, "optB88-vdW": -1.16, "spread": "0.29 eV (28%)"}, "vibrations": "estimated", "desorption": {"log10_prefactor_per_second_at_250_C": 18.2, "log10_rate_constant_per_second": {"r²SCAN+rVV10": [7.2, 9.3, 10.8], "rev-vdW-DF2": [9.2, 11.0, 12.1], "optB88-vdW": [5.8, 8.2, 9.8], "spread": [3.4, 2.8, 2.3]}}}, "fastest_reaction_by_r²SCAN+rVV10_at_250_C": {"equation": "Ru(EtCp)₂ → C₁₄H₁₇Ru* + H*, by C–H scission", "doubts": ["Some of these results are doubtful; see the notes after them."], "sort": "scission of one of its C–H bonds", "lengths_at_its_top_Å": {"C–H, parting": 1.45}, "barrier_eV": {"r²SCAN+rVV10": 0.27, "rev-vdW-DF2": 0.42, "optB88-vdW": 0.59, "spread": "0.32 eV (119%)"}, "top_eV": {"r²SCAN+rVV10": -0.77, "rev-vdW-DF2": -0.44, "optB88-vdW": -0.57, "spread": "0.33 eV (43%)"}, "reaction_energy_eV": {"r²SCAN+rVV10": -1.58, "rev-vdW-DF2": -1.19, "optB88-vdW": -1.29, "spread": "0.39 eV (25%)"}, "vibrations": "estimated", "log10_prefactor_per_second_at_250_C": 12.8, "notes_on_the_results": {"doubts": ["By r²SCAN+rVV10 at 250 °C its H could return within a second, so its rate holds only if that H is carried off."]}}, "log10_rate_of_the_fastest_reaction_per_site_per_second": {"r²SCAN+rVV10": [4.2, 4.1, 4.1], "rev-vdW-DF2": [4.1, 3.7, 3.0], "optB88-vdW": [4.2, 4.1, 3.8], "spread": [0.1, 0.4, 1.1]}}}, "precursor_on_a_layer_with_one_molecule_missing": {"Ru(0001)": {"cell": "1.57 nm², with 126 atoms in the slab and its layer, 2×2 k-points and a cutoff of 510 eV", "not_searched": ["No further reaction was searched, since in the learned potential the precursor reacts freely with the face itself."], "whole_molecule": {"held_by": "bonding of its Ru to the face's Ru and bonding of its C to the face's Ru", "shortest_distances_Å": {"its C to the face's Ru": 2.17, "its Ru to the face's Ru": 2.52}, "height_of_its_Ru_above_the_undisturbed_layer's_highest_heavy_atom_Å": 0.0, "bader_charge_of_the_bound_molecule_e": -0.59, "binding_energy_eV": {"r²SCAN+rVV10": -1.99, "rev-vdW-DF2": -1.62, "optB88-vdW": -1.64, "spread": "0.37 eV (19%)"}, "vibrations": "estimated", "desorption": {"log10_prefactor_per_second_at_250_C": 19.0, "log10_rate_constant_per_second": {"r²SCAN+rVV10": [-4.4, 0.1, 3.1], "rev-vdW-DF2": [0.0, 3.7, 6.1], "optB88-vdW": [-0.2, 3.5, 6.0], "spread": [4.4, 3.6, 3.0]}}}, "fastest_reaction_by_r²SCAN+rVV10_at_250_C": {"equation": "Ru(EtCp)₂ → C₁₄H₁₇Ru* + H*, by C–H scission", "sort": "scission of one of its C–H bonds", "lengths_at_its_top_Å": {"C–H, parting": 1.45}, "barrier_eV": {"r²SCAN+rVV10": 0.37, "rev-vdW-DF2": 0.4, "optB88-vdW": 0.53, "spread": "0.16 eV (43%)"}, "top_eV": {"r²SCAN+rVV10": -1.63, "rev-vdW-DF2": -1.22, "optB88-vdW": -1.11, "spread": "0.52 eV (32%)"}, "reaction_energy_eV": {"r²SCAN+rVV10": -2.4, "rev-vdW-DF2": -1.94, "optB88-vdW": -1.83, "spread": "0.57 eV (24%)"}, "vibrations": "estimated", "log10_prefactor_per_second_at_250_C": 12.6}, "log10_rate_of_the_fastest_reaction_per_site_per_second": {"r²SCAN+rVV10": [4.2, 4.1, 4.1], "rev-vdW-DF2": [4.2, 4.1, 4.1], "optB88-vdW": [4.2, 4.1, 4.1], "spread": [0.0, 0.0, 0.0]}}}, "comparison": {"about": "These are calculated steps on ideal slabs, and no forecast of whether or where a film grows, even where the methods agree. A rule that we built on such steps called 22 of 50 published cases of selective deposition rightly (44%), where always saying “no selectivity” gets 25. What follows comes from the same states as the rates above. The precursor's uptake is how often an empty site gains it for at least a second. Where the bound molecule stays that long, every collision is assumed to count, less any that a calculated saddle before that state turns back. Otherwise it's the collisions times the chance of its likeliest reaction that leaves its central atom there. It has a range where a product can fall back or carry that atom off, or where the whole molecule, if it ignored its neighbours, would fill most sites but leaves within a second, as the further step that uses that state up takes a second or no time. Where r²SCAN+rVV10 has a by-product leave within that second, its calculated exit is the further step, and gives no range. By our own criterion the inhibitor stays where a lone molecule takes the layer's form within 100 s at 100 Pa, and then can't return to the gas within a second. A form that loses an H to a metal, or an acidic one to a bare metallic nitride's N or a metal's adsorbed O (whose hop to the metal is assumed), stays instead unless it's over 0.2 eV uphill in free energy, with that H adsorbed or gone as H₂ at 0.1 Pa, and always where we lack the H's energy. The layer is then taken to be complete, unless heat removes one of its molecules, or takes one over the top of a scission on a metal (other than a β hydrogen's), within a second, which may only thin it, and the precursor then has no rate. Nor has it where a form that wouldn't last crosses such a top, or loses one of two fragments other than H, sooner than it returns to the gas. Otherwise, where no form stays the surface is taken to be clean, though a few molecules may still break there, and where only another form does, whose layer wasn't calculated, the precursor has no rate. A layer is full by our own cut-off on what a further molecule gains, and a missing molecule's site is as it was before the inhibitor came. Further bonds, cross-links and reactions of a molecule's leftover ligands are left out, and only a few sorts of loss were searched. A form that has given off a by-product is assumed not to return, though on a hydroxylated oxide it might, by taking a neighbouring OH's proton.", "the_inhibitor's_fate": {"Ru(0001)": {"note": "These leave out its decomposition, which has no calculated rate.", "r²SCAN+rVV10": ["stays unless it decomposes", "stays unless it decomposes", "stays unless it decomposes"], "rev-vdW-DF2": ["stays unless it decomposes", "stays unless it decomposes", "stays unless it decomposes"], "optB88-vdW": ["stays unless it decomposes", "stays unless it decomposes", "stays unless it decomposes"]}, "Si₃N₄": {"r²SCAN+rVV10": ["reacts too slowly to stay", "reacts too slowly to stay", "reacts too slowly to stay"], "rev-vdW-DF2": ["reacts too slowly to stay", "reacts too slowly to stay", "reacts too slowly to stay"], "optB88-vdW": ["reacts too slowly to stay", "reacts too slowly to stay", "reacts too slowly to stay"], "HSE06-D3(BJ)": ["reacts too slowly to stay", "reacts too slowly to stay", "reacts too slowly to stay"], "ωB97M-V": ["reacts too slowly to stay", "reacts too slowly to stay", "reacts too slowly to stay"]}}, "log10_of_the_precursor's_uptake_on_Ru(0001)_over_that_on_Si₃N₄": {"without the inhibitor": {"r²SCAN+rVV10": [24.2, 20.6, 18.1], "rev-vdW-DF2": [24.3, 20.7, 18.2], "optB88-vdW": [20.4, 17.5, 15.5], "spread": [3.9, 3.2, 2.7]}}, "at_250_C": {"the inhibitor": "By r²SCAN+rVV10, on Ru(0001) the inhibitor stays unless it decomposes, and on Si₃N₄ it reacts too slowly to stay. On Ru(0001) one more molecule would still lower the free energy, by about 0.2 eV, so a real layer may be denser, and may block better. On Ru(0001) no rate is given for the layer's loss by heat. The film's own surface is like Ru(0001), so in this model further doses of the inhibitor would fare on the film as they do there.", "without the inhibitor": "By r²SCAN+rVV10, on Ru(0001) the precursor binds by 3.2 eV and stays, and is assumed to be taken up at every collision, which is an upper limit, as any barrier on its way in is left out. On Ru(0001) its bound state already has a bond far longer than in the gas, and so is partly reacted. On Si₃N₄ the precursor is taken up by reacting (N–H* + Ru(EtCp)₂ → N–Ru(EtCp)* + EtCpH), at under 10^-10 s⁻¹. On Si₃N₄ part of that reaction's way has no calculated top, so the rate may be too high. On Si₃N₄ that reaction may have an easier way than the one that is given, so the rate may be too low. Its calculated uptake is at least tenfold faster on Ru(0001) by all 3 methods."}}, "run_times": {"about": "Measured hours of all the calculations that this pair draws on, most of which other records share. A card is a GPU.", "programs": ["dft", "dft", "PET-MAD-S 1.6.0", "simple-dftd3 1.7"], "r²SCAN+rVV10": {"core_hours": 1481.87, "card_hours": 0.31}, "rev-vdW-DF2": {"core_hours": 142.37}, "optB88-vdW": {"core_hours": 146.5}, "HSE06-D3(BJ)": {"core_hours": 0.17, "card_hours": 0.08}, "ωB97M-V": {"core_hours": 0.45, "card_hours": 0.14}, "searches, and other runs": {"core_hours": 406.32, "card_hours": 0.2}}}